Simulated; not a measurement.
{"formula": "EuPb", "space_group": "P4/mmm", "property": "relaxed structure and formation energy", "method": {"name": "r²SCAN", "program": "our DFT code", "known_error": "On alloys and other crystals with few anions or none in our tests, it missed measured formation enthalpies by 0.05 eV per atom and volumes by 1.5% on average. Its competing phases and elements may have used one too. Put on one zero, their energies agreed within 0.13 meV per atom in nine of ten, but about one magnetic run in fifty ended in another state."}, "notes": ["A learned potential took the relaxation's first steps, and DFT finished it. No distortion of lower symmetry was looked for, except any that an order of spins or orbitals brings, so the crystal may be unstable against one.", "The values with spin–orbit coupling rest on a further run, with no atom moved and the spins started along c. All the others leave it out. In our tests on six compounds, our DFT code and VASP differed by 0.01 eV per atom on average in the coupling's effect on the formation energy.", "The hull is built from a list of measured and predicted phases of these elements, in the same method. Most of those were relaxed by a learned potential and then loosely by DFT, which in a few left the potential's cell as it was.", "Without spin–orbit coupling, which lowers free atoms of Tl, Pb, Bi and Po, the cohesive energy is too high.", "The states at the Fermi level are averaged over about 0.1 eV.", "The formation energy is relative to distorted bcc Eu (antiferromagnetic in r²SCAN) and fcc Pb.", "r²SCAN puts Eu's filled 4f levels too high, which narrows the gap of a compound of divalent Eu or closes it, and its volume can be 5% too small.", "r²SCAN can choose the wrong magnetic order in a metal."], "structure": {"cell": {"a": 3.668, "c": 4.643}, "sites": [["Eu", "1a", 0, 0, 0], ["Pb", "1d", 0.5, 0.5, 0.5]], "relaxed_in": "r²SCAN", "before_relaxation": {"source": "a measured one from the Crystallography Open Database", "space_group": "P4/mmm", "cell": {"a": 3.695, "c": 4.586}, "sites": [["Eu", "1a", 0, 0, 0], ["Pb", "1d", 0.5, 0.5, 0.5]]}}, "values": {"formation_energy_eV_per_atom": -0.709, "energy_above_hull_meV_per_atom": 0, "cohesive_energy_eV_per_atom": 3.21, "band_gap_eV": 0.0, "states_at_fermi_level_per_eV_per_atom": 0.42, "unenhanced_sommerfeld_coefficient_mJ_per_K2_per_mol_of_atoms": 1.0, "density_g_per_cm3": 9.54, "volume_Å3_per_atom": 31.24, "magnetic_order": "antiferromagnetic", "kind_of_order_is_decided_in_this_method": true, "net_moment_μB_per_formula_unit": 0.0, "formation_energy_with_spin_orbit_eV_per_atom": -0.747, "band_gap_with_spin_orbit_eV": 0.0, "states_at_fermi_level_with_spin_orbit_per_eV_per_atom": 0.5, "dimensions_of_bonding": 3, "is_polar": false, "nearest_neighbours_Å": {"Eu–Pb": 3.48}, "neighbours": {"Eu": "8 Pb at 3.48 Å and 4 Eu at 3.67 Å", "Pb": "8 Eu at 3.48 Å and 4 Pb at 3.67 Å [cuboctahedron]"}, "lowest_mixture_of_other_formulas": [{"formula": "Eu5Pb4", "space_group": "Pnma", "share_of_atoms": 0.692, "formation_energy_eV_per_atom": -0.703, "structure_is_by_analogy": true}, {"formula": "Eu3Pb5", "space_group": "Cmcm", "share_of_atoms": 0.308, "formation_energy_eV_per_atom": -0.59, "structure_is_by_analogy": true}], "energy_above_that_mixture_meV_per_atom": -41}, "measured": ["Measured at an unlisted temperature: a = 3.695 Å and c = 4.586 Å (Bruzzone and Merlo, Journal of the Less-Common Metals 48, 103, 1976; COD 1524120). The relaxed volume is 0.2% smaller.", "Measured: volume 31.31 Å³/atom (diffraction)."], "notes_on_the_results": {"notes": ["Another structure of this formula, one built by analogy with a form of EuSn, in space group Cmcm, lies 4 meV per atom above the crystal, which counts as a tie, and its volume is about 9% larger.", "The relaxed crystal is itself among the listed phases, one from our own calculations."]}, "run_times": {"relaxation_and_ground_state": ["Our DFT code, r²SCAN single point, 9 runs (spin-polarised): from 4 s (2 atoms, 150 k-points) to 17 s (4 atoms, 600 k-points, light settings) on 4 vCPUs, summing to 1.8 min.", "Our DFT code, r²SCAN relaxation (2 atoms, 1,372 k-points, spin-polarised, 5 steps): 19 s on 4 vCPUs (AMD EPYC).", "Our DFT code, r²SCAN relaxation, 2 runs (spin-polarised, 5 steps): 13 s (2 atoms, 3,240 k-points) and 17 s (4 atoms, 1,620 k-points) on 16 vCPUs (AMD EPYC).", "Our DFT code, r²SCAN single point with band energies (4 atoms, 1,620 k-points, bands at 178 k-points, spin-polarised): 9 s on 16 vCPUs (AMD EPYC).", "Our DFT code, r²SCAN single point with density of states (4 atoms, 1,152 k-points, spin-polarised): 8 s on 16 vCPUs (AMD EPYC).", "Our DFT code, r²SCAN+SOC single point with density of states (4 atoms, 1,152 k-points): 2.1 min on 16 vCPUs (AMD EPYC).", "Together these used 54 vCPU-minutes."]}}